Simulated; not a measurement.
{"formula": "Sr6TiO8", "space_group": "Fm-3m", "property": "point defect", "of": {"defect": "Al on Ti's site"}, "method": {"name": "HSE06 supercell at one k-point, with the atoms held where r²SCAN left them after a search in PBEsol, and corrected for its size", "program": "VASP 6.6.1, with our DFT code for the band gap and the permittivities, and pydefect 0.10.1 for the correction", "known_error": "Only two deep acceptors' levels were checked, which were 0.06 and 0.13 eV deeper than measured; it binds localised holes less deeply than our study in r²SCAN, by up to 2 eV in the widest gaps."}, "notes": ["Each charge's spin was chosen at a k-point that splits degenerate levels, and in PBEsol unless another came close there, so a higher one may be the true one. Only the nearest neighbours are listed, so longer bonds may be left out.", "In such a compound of Ti, HSE06's gap may be too wide as well as too narrow, and the levels' depths err with it.", "The remaining notes are on the crystal's structure and ground state.", "In a wide-gap oxide of Ti, V, Nb, Ta, Mo or W, the gap in r²SCAN is typically 0 to 15% below the measured edge of absorption, by our tests."], "caution": "Some of these results are doubtful; see the notes after them.", "structure": {"cell": {"a": 10.024}, "sites": [["Sr", "24d", 0, 0.25, 0.25], ["Ti", "4a", 0, 0, 0], ["O", "8c", 0.25, 0.25, 0.25], ["O", "24e", 0.203, 0, 0]], "relaxed_in": "r²SCAN", "starting_structure": "a guess, made by putting other elements into a structure that a learned potential had relaxed, and scaling its cell"}, "values": {"host_band_gap_eV": 4.75, "stable_charges": null, "transition_levels": [{"charges": "+1/0", "above_valence_band_eV": null, "below_conduction_band_eV": null}, {"charges": "0/-1", "above_valence_band_eV": 0.89, "below_conduction_band_eV": 3.85}]}, "ground_state": {"method": "r²SCAN", "program": "our DFT code", "energy_above_hull_meV_per_atom": 74, "magnetic_order": "none"}, "notes_on_the_results": {"notes": ["Charges from +3 to −1 were calculated, in a supercell of 60 atoms whose images lie 10.0 Å apart. There, at one mean-value k-point, away from Γ, VASP relaxed 16 defect structures with PBEsol, and then, with r²SCAN, the best at each charge that the defect held. A relaxation stops, often at its first step in the second functional, once it is predicted to gain under 4 meV more in the first or 8 meV in the second, and that gain is counted. One that runs out of steps may have up to 50 meV left. The size correction (after Kumagai and Oba) uses a static permittivity of 21.", "VASP then ran HSE06 on four of the defect's structures and on the perfect cell, with the atoms held. Those are the states that were stable in r²SCAN or might become so, and the hybrid hasn't tested any other charge. The valence-band top is the perfect cell's highest level, moved by r²SCAN's step from its k-point to the true top, and the gap of 4.7 eV is HSE06's by our DFT code.", "The study in r²SCAN has these doubts. At a charge of +1, but for the move of the valence-band top to HSE06's, holes are bound hardly more deeply than in the perfect crystal, if at all, and may lie on the host. So that charge isn't counted. By this method a hole also traps itself in the perfect crystal, by 0.67 eV, so no more than the rest of its depth binds it to the defect. Whether a charge more positive than 0 is stable isn't known, since that turns on an energy that this method can't give. The hybrid ran only on its structures, so a level beside a charge of +1 isn't settled here either.", "As the Fermi level rises through the gap, the defect's charge seems to go from +1 to 0, then −1. (+1/0) isn't settled, and came out 0.65 eV above the valence-band top and 4.09 eV below the conduction-band bottom. (0/−1) lies 0.89 eV above the valence-band top and 3.85 eV below the conduction-band bottom.", "Counting from the valence-band top, the study from r²SCAN's energies, in the same gap, has (+1/0) unsettled at 0.55 eV; (0/−1) at 1.33 eV. That study's energy at a charge of 0 isn't plain r²SCAN's, whose self-interaction tends to spread a carrier. The trapped hole's energy is taken from its orbital, as calculated in the same structure without that carrier. Not all of that study's levels are settled.", "At a charge of −1, it has 6 O at 2.03 to 2.10 Å, where Ti had 6 O at 2.04 Å. At a charge of 0, with one unpaired electron and 92% of the atoms' spin on two O, it has 6 O at 1.94 to 2.11 Å, where Ti had 6 O at 2.04 Å. At a charge of +1, with two unpaired electrons and 93% of the atoms' spin on four O, it has 6 O at 1.93 to 2.05 Å, where Ti had 6 O at 2.04 Å.", "At a charge of +1, HSE06 leaves a force of 0.7 eV/Å, net of any in the perfect cell, on an atom, so that state might gain up to some tenths of an eV by relaxing. With self-interaction taken out, the study in r²SCAN traps a hole 1.33 eV from the valence-band top, at a charge of 0. Methods can differ by half an eV or more on such a carrier, even on one structure.", "In r²SCAN another spin lay about as low at a charge of +1. The hybrid wasn't run with that spin, so such a charge may be more stable than it seems here."]}, "run_times": {"this_property": ["Our DFT code, r²SCAN single point (15 atoms, 4×4×4 k-mesh): 6 s on 4 vCPUs (AMD EPYC).", "Our DFT code, HSE06 single point with band energies (15 atoms, 3×3×3 k-mesh, bands at 1 k-point): 20 s on 16 vCPUs (AMD EPYC).", "Our DFT code, r²SCAN single point with band energies (15 atoms, 4×4×4 k-mesh, bands at 4 k-points): 7 s on 4 vCPUs (AMD EPYC).", "Our DFT code, r²SCAN DFPT Γ-point phonons, permittivity and Born charges with their ground state (15 atoms, 4×4×4 k-mesh, further k-points of its own for the field's response): 46 s on 16 vCPUs (AMD EPYC).", "pydefect, finite-size charge corrections, 25 runs: 2 to 3 s each on 4 vCPUs (AMD EPYC), summing to 66 s.", "Its runs, timed or not, include those on the perfect crystal, and the semilocal search for the defect's structures."]}}